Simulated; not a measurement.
{"formula": "Pd2ZrO6", "space_group": "P-31m", "property": "phonon spectrum", "method": {"name": "harmonic phonons by finite displacements in r²SCAN", "program": "The DFT code for the forces and phonopy 4.13 for the interpolation, with our own scripts for the force constants and sums", "known_error": "In our tests of r²SCAN on insulators without moments, the highest optical frequency at Γ, without any longitudinal shift, was typically 1.3% from the measured one (91 crystals) and the entropy at 298 K 1.2% (62), with nine in ten within about 6 and 4%, but one soft polar mode was 30% too low."}, "notes": ["The force constants are from frozen waves at 4 distinct wavevectors, on a superlattice that is at least 9 Å across.", "The LO–TO splitting is from Born charges and ε∞ found by perturbation theory with r²SCAN.", "On a superlattice under 10 Å across the displacements may be off by 5% or more, since it has few of the long waves on which they rest.", "The sums over the modes are given whether or not the crystal survives to each temperature, and leave out anharmonicity and thermal expansion.", "An instability between the calculated wavevectors could be missed, as could a weak one to a uniform strain.", "The Debye temperature is that of a Debye spectrum with the same mean frequency, and can lie far from the usual one, which rests on the sound waves.", "The dispersion's lines are in the reciprocal axes of the conventional cell, and run from Γ up to the wave that doubles the primitive cell. A point with * is interpolated, which is least sure for the lowest branches, and can make a real mode imaginary. At ζ = 0 the longitudinal modes have their shift for that direction. On a superlattice under 10 Å across, a low mode with * can be off by half or more, as one was in our test of HfVGe.", "The remaining notes are on the crystal's structure and ground state.", "In our tests on compounds of Rh, Ir, Pd, Pt or Au with oxygen or a halogen, the gap in r²SCAN was typically 30 to 50% narrower than HSE06's, which may itself be too wide."], "values": {"has_imaginary_modes": false, "highest_frequency_cm-1": 741, "optical_frequencies_at_gamma_cm-1": [197, 200, 200, 205, 267, 292, 292, 308, 308, 333, 333, 403, 495, 517, 517, 539, 539, 542, 547, 581, 581, 603, 603, 728], "frequencies_at_zone_boundary_cm-1": {"L": [89, 127, 156, 171, 179, 206, 207, 248, 280, 282, 289, 310, 316, 384, 391, 499, 523, 528, 544, 552, 558, 562, 573, 590, 618, 640, 712], "M": [121, 131, 134, 154, 182, 186, 224, 230, 277, 302, 304, 313, 359, 363, 392, 498, 515, 533, 548, 563, 570, 572, 581, 586, 624, 626, 728], "A": [133, 133, 154, 154, 164, 227, 240, 240, 246, 325, 325, 353, 358, 358, 358, 506, 532, 532, 545, 557, 557, 570, 570, 601, 601, 686, 736]}, "dispersion_cm-1": {"(ζ, 0, 0)": {"ζ = 0": [0, 0, 0, 197, 200, 205, 239, 267, 292, 292, 308, 308, 333, 333, 403, 495, 517, 539, 539, 542, 547, 581, 581, 593, 603, 676, 728], "ζ = 1/4*": [69, 82, 131, 173, 190, 192, 212, 263, 267, 285, 322, 328, 339, 347, 398, 500, 529, 530, 532, 551, 562, 572, 575, 600, 606, 654, 732], "ζ = 1/2": [121, 131, 134, 154, 182, 186, 224, 230, 277, 302, 304, 313, 359, 363, 392, 498, 515, 533, 548, 563, 570, 572, 581, 586, 624, 626, 728]}, "(ζ, ζ, 0)": {"ζ = 0": [0, 0, 0, 197, 200, 205, 239, 267, 292, 292, 308, 308, 333, 333, 403, 495, 517, 539, 539, 542, 547, 581, 581, 593, 603, 676, 728], "ζ = 1/3*": [130, 130, 140, 152, 152, 182, 249, 250, 250, 321, 321, 324, 344, 344, 396, 515, 516, 516, 544, 548, 571, 571, 589, 589, 628, 628, 723], "ζ = 1/2": [121, 131, 134, 154, 182, 186, 224, 230, 277, 302, 304, 313, 359, 363, 392, 498, 515, 533, 548, 563, 570, 572, 581, 586, 624, 626, 728]}, "(0, 0, ζ)": {"ζ = 0": [0, 0, 0, 200, 200, 205, 223, 292, 292, 308, 308, 331, 333, 333, 403, 495, 517, 517, 539, 539, 547, 581, 581, 603, 603, 695, 728], "ζ = 1/4*": [79, 79, 105, 185, 185, 216, 247, 262, 262, 321, 321, 324, 348, 348, 392, 500, 522, 522, 546, 549, 549, 576, 576, 602, 602, 690, 732], "ζ = 1/2": [133, 133, 154, 154, 164, 227, 240, 240, 246, 325, 325, 353, 358, 358, 358, 506, 532, 532, 545, 557, 557, 570, 570, 601, 601, 686, 736]}}, "density_of_states": {"bin_width_cm-1": 40, "percent_of_modes": [0, 1, 4, 7, 10, 5, 7, 10, 8, 5, 1, 0, 6, 15, 14, 4, 2, 2, 3]}, "mean_frequency_cm-1": 392, "mean_frequency_by_element_cm-1": {"Pd": 274, "Zr": 192, "O": 465}, "debye_temperature_of_the_mean_frequency_K": 752, "widest_gap_cm-1": 84, "branch_groups": [{"branches": 15, "range_cm-1": [0, 411], "kinetic_energy_percent": {"O": 47, "Pd": 33, "Zr": 20}}, {"branches": 11, "range_cm-1": [495, 695], "kinetic_energy_percent": {"O": 91}}, {"branches": 1, "range_cm-1": [709, 741], "kinetic_energy_percent": {"O": 95}}], "zero_point_energy_meV_per_atom": 72.9, "vibrational_free_energy_meV_per_atom": {"50 K": 73, "100 K": 72, "200 K": 65, "298 K": 52, "600 K": -24, "1000 K": -180}, "vibrational_entropy_J_per_K_mol_atoms": {"50 K": 0.6, "100 K": 3.2, "200 K": 10.0, "298 K": 16.4, "600 K": 31.0, "1000 K": 43.1}, "isochoric_heat_capacity_J_per_K_mol_atoms": {"50 K": 1.8, "100 K": 6.2, "200 K": 13.8, "298 K": 18.3, "600 K": 22.9, "1000 K": 24.2}, "isochoric_specific_heat_at_298_K_J_per_g_K": 0.411, "mean_on_site_force_constant_N_per_m": {"Pd": 618, "Zr": 229, "O": 227}, "rms_displacement_along_one_axis_at_298_K_Å": {"Pd": 0.05, "Zr": 0.059, "O": 0.072}, "rms_displacement_along_one_axis_at_0_K_Å": {"Pd": 0.028, "Zr": 0.033, "O": 0.053}, "rms_displacement_by_axis_at_298_K_Å": {"Pd": {"c": 0.055, "perpendicular to c": 0.048}, "Zr": {"c": 0.055, "perpendicular to c": 0.06}, "O": {"c": 0.075, "perpendicular to c": 0.071}}}, "structure": {"cell": {"a": 5.092, "c": 4.53}, "sites": [["Pd", "2c", "1/3", "2/3", 0], ["Zr", "1b", 0, 0, 0.5], ["O", "6k", 0.3426, 0, 0.2369]], "relaxed_in": "r²SCAN", "starting_structure": "a calculated one from the Alexandria database"}, "ground_state": {"method": "r²SCAN", "program": "dft", "energy_above_hull_meV_per_atom": 53, "magnetic_order": "none"}, "notes_on_the_results": {"notes": ["The optical frequencies at Γ are without the shift of the longitudinal modes, which takes none above the highest.", "The zone's boundary is listed only where a wave doubles the cell. The softest mode there has 47% of its kinetic energy on Pd, 38% on Zr and 14% on O. Zr moves furthest."]}, "run_times": {"this_property": ["r²SCAN single point, 9 runs (9 atoms, 288 k-points): 15 to 40 s each on 4 vCPUs (Intel Xeon), summing to 5.0 min.", "r²SCAN single point, 20 runs (18 atoms, 144 k-points): 10 to 27 s each on 16 vCPUs, summing to 6.1 min.", "r²SCAN DFPT permittivity and Born charges with their ground state (9 atoms, 150 k-points, further k-points of its own for the field's response): 25 s on 16 vCPUs (Intel Xeon).", "phonopy, phonon spectrum and thermal properties from given force constants (9 atoms): 3 s on 4 vCPUs (AMD EPYC).", "phonopy, phonon density of states from given force constants (9 atoms): 2 s on 4 vCPUs (AMD EPYC).", "phonopy, phonon dispersion from given force constants (9 atoms): 1 s on 4 vCPUs (AMD EPYC).", "Together these used 2.1 vCPU-hours."]}}